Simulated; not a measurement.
{"formula": "RhIr6Pt", "space_group": "P4/mmm", "property": "relaxed structure and formation energy", "method": {"name": "r²SCAN", "program": "dft", "known_error": "On alloys and other crystals with few anions or none in our tests, it missed measured formation enthalpies by 0.05 eV per atom and volumes by 1.5% on average. Its competing phases and elements may have used any of our builds. Put on one zero, their energies agreed within 0.13 meV per atom in nine of ten, but about one magnetic run in fifty ended in another state."}, "notes": ["A learned potential took the relaxation's first steps, and DFT finished it. No distortion of lower symmetry was looked for, except any that an order of spins or orbitals brings, so the crystal may be unstable against one.", "The values with spin–orbit coupling rest on a further run, with no atom moved. All the others leave it out.", "The hull is built from a list of measured and predicted phases of these elements, in the same method. Most of those were relaxed by a learned potential and then loosely by DFT, which in a few left the potential's cell as it was.", "In our tests the cohesive energies of 22 transition metals missed by 0.4 eV per atom on average, and a compound carries its elements' errors in proportion.", "The states at the Fermi level are averaged over about 0.1 eV.", "A label such as Ir1 counts that element's sites, in the structure's order.", "The formation energy is relative to fcc Rh, fcc Ir and fcc Pt.", "Our list of phases has no other structure of this formula, so none was compared."], "values": {"formation_energy_eV_per_atom": 0.04, "energy_above_hull_meV_per_atom": 54, "cohesive_energy_eV_per_atom": 6.69, "band_gap_eV": 0.0, "states_at_fermi_level_per_eV_per_atom": 1.09, "unenhanced_sommerfeld_coefficient_mJ_per_K2_per_mol_of_atoms": 2.57, "density_g_per_cm3": 21.11, "volume_Å3_per_atom": 14.27, "magnetic_order": "none", "formation_energy_with_spin_orbit_eV_per_atom": 0.036, "band_gap_with_spin_orbit_eV": 0.0, "states_at_fermi_level_with_spin_orbit_per_eV_per_atom": 1.07, "dimensions_of_bonding": 3, "is_polar": false, "nearest_neighbours_Å": {"Ir–Ir": 2.7, "Rh–Ir": 2.7, "Ir–Pt": 2.72}, "neighbours": {"Rh": "12 Ir (8 at 2.70 and 4 at 2.72 Å) [cuboctahedron]", "Ir1": "8 Ir at 2.70 Å and 4 Rh at 2.72 Å [cuboctahedron]", "Ir2": "4 Pt at 2.72 Å and 8 Ir at 2.74 Å [cuboctahedron]", "Ir3": "2 Rh at 2.70 Å, 8 Ir (2 at 2.70, 4 at 2.72 and 2 at 2.74 Å) and 2 Pt at 2.74 Å [cuboctahedron]", "Pt": "12 Ir (4 at 2.72 and 8 at 2.74 Å) [cuboctahedron]"}, "shortest_distances_of_other_pairs_Å": {"Rh–Rh": 3.85, "Pt–Pt": 3.85, "Rh–Pt": 3.85}, "lowest_mixture_of_other_formulas": [{"formula": "RhIr8", "space_group": "I4/mmm", "share_of_atoms": 0.844, "formation_energy_eV_per_atom": -0.012, "structure_is_from": "Alexandria"}, {"formula": "RhPt4", "space_group": "I4/m", "share_of_atoms": 0.156, "formation_energy_eV_per_atom": -0.02, "structure_is_from": "Alexandria"}], "energy_above_that_mixture_meV_per_atom": 54}, "structure": {"cell": {"a": 3.849, "c": 7.702}, "sites": [["Rh", "1a", 0, 0, 0], ["Ir", "1c", 0.5, 0.5, 0], ["Ir", "1d", 0.5, 0.5, 0.5], ["Ir", "4i", 0, 0.5, 0.2462], ["Pt", "1b", 0, 0, 0.5]], "relaxed_in": "r²SCAN", "before_relaxation": {"source": "a calculated one from the Alexandria database", "space_group": "P4/mmm", "cell": {"a": 3.88, "c": 7.769}, "sites": [["Rh", "1a", 0, 0, 0], ["Ir", "1c", 0.5, 0.5, 0], ["Ir", "1d", 0.5, 0.5, 0.5], ["Ir", "4i", 0, 0.5, 0.2463], ["Pt", "1b", 0, 0, 0.5]]}}, "notes_on_the_results": {"notes": ["No lower state came from starting with parallel or opposed spins."]}, "run_times": {"relaxation_and_ground_state": ["The learned potential PET-MAD, first guess at the structure, which DFT may not use (8 atoms): 11 s on 4 vCPUs (Intel Xeon).", "r²SCAN single point, 20 runs (8 atoms): from 9 s (294 k-points, light settings) to 23 s (294 k-points, spin-polarised, light settings) on 4 vCPUs, summing to 5.5 min.", "r²SCAN relaxation (8 atoms, 384 k-points, 4 steps): 23 s on 4 vCPUs (Intel Xeon).", "r²SCAN relaxation (8 atoms, 810 k-points, 4 steps): 9 s on 16 vCPUs (AMD EPYC).", "r²SCAN single point with band energies (8 atoms, 384 k-points, bands at 175 k-points): 29 s on 4 vCPUs (Intel Xeon).", "r²SCAN single point with density of states (8 atoms, 216 k-points, 1,728-point k-mesh for the density of states): 25 s on 4 vCPUs (Intel Xeon).", "r²SCAN+SOC single point with density of states (8 atoms, 216 k-points, 1,728-point k-mesh for the density of states): 20 s on 16 vCPUs (AMD EPYC).", "Together these used 36 vCPU-minutes."]}}